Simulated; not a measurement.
{"material": "bilayer MgB₂Se₆", "family": "van der Waals bilayers", "design": {"layer": "MgB2Se6"}, "joint": "bilayer MgB₂Se₆", "method": "Two layers in vacuum, at 0 K, with their atoms and lattice relaxed in r²SCAN+rVV10 (PAW, 500 eV, and 700 eV for the lattice). They are also pressed up to 1.2 Å closer and relaxed again, and the lower minimum is kept. Stiffnesses are those between the layers' centres of mass, with each plane of atoms free to move as a whole, and that for shear is the mean of two directions. The parted layers keep the joint's lattice. Where a crystal has two unlike gaps that alternate, only one is calculated. Band gaps are found on a k-mesh, where any spin–orbit shift is r²SCAN's, and any shift to HSE06 is interpolated from a mesh that may be coarser. Energies and forces have no spin–orbit coupling or dipole correction. No other stacking, magnetic order or charge-density wave is sought.", "check_against_measurements": {"summary": "Against the shear modes of few-layer graphene, hBN and 18 stacks of chalcogenides, measured by Raman scattering or pump and probe, the mean shear stiffness was 38% off in a change between two of them, and it met the check's bar only without Bi₂Te₃ (Zhao et al., 2014), which had been set aside beforehand. It was too low in every case, and by 26 to 62% in the tellurides, among them MnBi₂Te₄ (Bartram et al., 2022), the only magnet or ternary, and one crystal's softer direction was threefold off (Froehlicher et al., 2017). Against breathing modes the normal stiffness was too low in 17 of 20 crystals, and most of its error is from Bi₂Te₃ and MnBi₂Te₄, whose measurements others contradict. The gap was 0.15 Å wider on average than 26 bulk crystals' (Crystallography Open Database), or 0.08 Å without the four whose outermost atoms are pnictogens. The work of separation missed its bar, and at 0.19 J/m² off in a change did no better than predicting none.", "properties": {"shear stiffness": {"bar": "met", "least_change_taken_as_resolved": "40%"}, "normal stiffness": {"bar": "missed, with an error in a change of 76% on all 20 crystals, against a bar of 28%, and 104% for predicting no change", "least_change_taken_as_resolved": "80%"}, "gap between the layers": {"bar": "missed, with an error in a change of 0.33 Å, against a bar of 0.15, and 0.64 for predicting no change", "least_change_taken_as_resolved": "0.35 Å"}}, "failed": {"work of separation": "an error in a change of 0.19 J/m², against a bar of 0.10 and 0.19 for predicting no change"}}, "start": "The layers began as they lie in a library's structure of the crystal, which a learned potential had relaxed. The library doesn't list that structure as measured. Their gap began at 2.35 Å. Once relaxed, they were pressed 1.2 Å closer and relaxed again, which led to the same energy, within 0.002 J/m².", "spins": "The calculation has no spin polarisation.", "k_mesh": [10, 9], "values": {"normal_stiffness_GPa_per_nm": 47.8, "breathing_mode_per_cm": 34.6, "breathing_mode_share_of_rigid_motion": 0.99, "shear_stiffness_GPa_per_nm": 8.1, "shear_modes_per_cm": [13.5, 14.9], "gap_between_outermost_nuclei_angstrom": 2.422, "nearest_atoms": "Se–Se", "nearest_distance_angstrom": 3.75, "work_of_separation_J_per_m2": 0.261, "rigid_pull_angstrom_and_J_per_m2": [[-0.363, 0.0485], [-0.183, 0.0104], [-0.003, 0.0], [0.177, 0.0069], [0.357, 0.0239], [0.537, 0.0458], [0.717, 0.0695], [0.897, 0.0929], [1.077, 0.1149]], "one_layer_as_it_lies_in_the_joint": {"method": "HSE06 plus r²SCAN's spin–orbit shift", "band_gap_eV": 2.42}, "bilayer": {"method": "HSE06 plus r²SCAN's spin–orbit shift", "band_gap_eV": 2.29}}, "structure_before_relaxing": {"lattice_angstrom": [[6.451, 0.0, 0.0], [-3.2255, 6.0563, 0.0], [0.0, 0.0, 22.68]], "symbols": ["Mg", "Se", "Se", "Se", "Se", "Se", "Se", "B", "B", "Mg", "Se", "Se", "Se", "Se", "Se", "Se", "B", "B"], "positions_angstrom": [[0.0, 0.0, 8.642], [4.699, 2.258, 7.72], [1.474, 3.798, 7.72], [1.752, 2.258, 9.564], [-1.474, 3.798, 9.564], [3.972, 0.0, 10.166], [2.479, 0.0, 7.118], [3.226, 1.231, 8.642], [0.0, 4.825, 8.642], [3.226, 0.0, 14.038], [1.752, 3.798, 13.116], [0.747, 0.0, 12.514], [5.704, 0.0, 15.562], [-1.752, 3.798, 14.96], [1.474, 2.258, 14.96], [4.977, 2.258, 13.116], [3.226, 4.825, 14.038], [0.0, 1.231, 14.038]], "layer": [0, 0, 0, 0, 0, 0, 0, 0, 0, 1, 1, 1, 1, 1, 1, 1, 1, 1]}, "structure": {"lattice_angstrom": [[6.259, 0.0, 0.0], [-3.1295, 6.152, 0.0], [0.0, 0.0, 22.68]], "symbols": ["Mg", "Se", "Se", "Se", "Se", "Se", "Se", "B", "B", "Mg", "Se", "Se", "Se", "Se", "Se", "Se", "B", "B"], "positions_angstrom": [[0.057, 0.0, 8.785], [4.54, 2.351, 7.762], [1.411, 3.801, 7.762], [1.678, 2.328, 9.621], [-1.451, 3.824, 9.621], [3.956, 0.0, 10.131], [2.336, 0.0, 7.252], [3.125, 1.269, 8.691], [-0.005, 4.883, 8.691], [3.186, 0.0, 13.898], [1.678, 3.824, 13.062], [0.826, 0.0, 12.552], [5.465, 0.0, 15.431], [-1.718, 3.801, 14.921], [1.411, 2.351, 14.921], [4.808, 2.328, 13.062], [3.125, 4.883, 13.992], [-0.005, 1.269, 13.992]], "layer": [0, 0, 0, 0, 0, 0, 0, 0, 0, 1, 1, 1, 1, 1, 1, 1, 1, 1]}, "run_times": ["r²SCAN+rVV10 relaxation of the lattice in the DFT code, 2 runs (18 atoms): 755 to 944 s each on 16 vCPUs (AMD EPYC).", "r²SCAN+rVV10 relaxation, 3 runs (9 to 18 atoms): 67 to 173 s each on 16 vCPUs (AMD EPYC).", "r²SCAN+rVV10 single points, 9 runs (18 atoms): 230 to 1,219 s each on 16 vCPUs (AMD EPYC, Intel Xeon).", "r²SCAN+rVV10 band edges, 4 runs (9 to 18 atoms): 12 to 30 s each on 16 vCPUs (AMD EPYC, Intel Xeon).", "r²SCAN spin–orbit band edges (9 atoms): 62 s on 16 vCPUs (AMD EPYC).", "HSE06 band edges, 2 runs (9 to 18 atoms): 61 to 119 s each on 16 vCPUs (AMD EPYC).", "r²SCAN spin–orbit band edges (18 atoms): 140 s on 60 vCPUs (Intel Xeon)."]}